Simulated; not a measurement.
{"formula": "K2SiO3", "space_group": "P2_1/c", "property": "relaxed structure and ground state", "method": {"name": "optB86b-vdW", "program": "VASP 6.6.1", "in_general": "The crystal is relaxed with density functional theory in VASP, a plane-wave PAW code, using optB86b-vdW, a nonlocal van der Waals functional, with spin. DFT starts from a learned potential's guess (PET-MAD or PET-OMat) where that lies near the starting structure, and from the starting structure too where the guess goes far. A few collinear magnetic orders are tried wherever a moment survives, and the relaxation keeps the starting symmetry unless such an order lowers it. All this is at 0 K, for perfectly ordered crystals, without zero-point energy, spin–orbit coupling or a Hubbard U. VASP gives the energies, forces and stresses, and our own optimiser moves the atoms and the cell, with the stress corrected for the finite cutoff."}, "structure": {"cell": {"a": 6.264, "b": 12.746, "c": 15.732, "beta": 107.46}, "sites": [["K", "4e", 0.0248, 0.1157, 0.4191], ["K", "4e", 0.1128, 0.1156, 0.8595], ["K", "4e", 0.111, 0.6977, 0.2999], ["K", "4e", 0.2711, 0.585, 0.5285], ["K", "4e", 0.3439, 0.503, 0.7797], ["K", "4e", 0.4196, 0.6431, 0.9965], ["Si", "4e", 0.1737, 0.1164, 0.6362], ["Si", "4e", 0.2735, 0.1519, 0.1015], ["Si", "4e", 0.4731, 0.2469, 0.2873], ["O", "4e", 0.0622, 0.5822, 0.8505], ["O", "4e", 0.1007, 0.0625, 0.1139], ["O", "4e", 0.1289, 0.2339, 0.5834], ["O", "4e", 0.2703, 0.7306, 0.6557], ["O", "4e", 0.2867, 0.0377, 0.5815], ["O", "4e", 0.3082, 0.1963, 0.338], ["O", "4e", 0.3548, 0.1404, 0.7382], ["O", "4e", 0.3941, 0.1314, 0.0263], ["O", "4e", 0.4747, 0.1704, 0.1997]], "relaxed_in": "optB86b-vdW", "starting_structure": "a measured one from the Crystallography Open Database", "before_relaxation": {"space_group": "P2_1/c", "cell": {"a": 6.27, "b": 12.808, "c": 15.788, "beta": 107.47}, "sites": [["K", "4e", 0.0203, 0.1136, 0.4194], ["K", "4e", 0.1092, 0.1185, 0.8619], ["K", "4e", 0.1189, 0.6938, 0.3005], ["K", "4e", 0.2738, 0.5856, 0.5283], ["K", "4e", 0.3442, 0.5062, 0.7802], ["K", "4e", 0.4253, 0.645, 0.9961], ["Si", "4e", 0.1718, 0.1206, 0.6372], ["Si", "4e", 0.2729, 0.1506, 0.1034], ["Si", "4e", 0.467, 0.245, 0.2875], ["O", "4e", 0.0604, 0.5869, 0.8501], ["O", "4e", 0.1018, 0.0627, 0.1131], ["O", "4e", 0.1327, 0.2363, 0.5846], ["O", "4e", 0.28, 0.7324, 0.655], ["O", "4e", 0.2825, 0.0426, 0.5838], ["O", "4e", 0.3049, 0.1966, 0.3375], ["O", "4e", 0.3492, 0.1441, 0.7373], ["O", "4e", 0.3991, 0.1306, 0.0325], ["O", "4e", 0.4681, 0.1689, 0.2026]]}}, "values": {"volume_Å3_per_atom": 16.64, "density_g_per_cm3": 2.57, "formation_energy_eV_per_atom": -2.471, "band_gap_eV": 3.95, "least_direct_gap_eV": 3.96, "magnetic_order": "none"}, "measured": ["Measured at an unlisted temperature: a = 6.270 Å, b = 12.808 Å, c = 15.788 Å and β = 107.47° (Revue de Chimie Minerale 18, 593, 1981; COD 1530995). The relaxed volume is 0.9% smaller. In the measured cell, the relaxed fractional coordinates put every atom within 0.10 Å of its measured place."], "notes_on_the_results": {"notes": ["Relaxed K₂SiO₃: space group P2_1/c, 72 atoms in the primitive cell, 16.64 Å³ per atom, 2.57 g/cm³", "Neighbours: K1 has 6 O at 2.68 to 2.89 Å. K2 has 6 O (5 at 2.69 to 2.79 and 1 at 3.18 Å). K3 has 6 O at 2.62 to 2.96 Å [2 more O at 3.48 to 3.57 Å]. K4 has 5 O at 2.56 to 2.87 Å [1 more O at 3.47 Å]. K5 has 6 O at 2.56 to 2.78 Å [1 more O at 3.45 Å]. K6 has 7 O at 2.74 to 3.48 Å and 2 K at 3.35 and 3.44 Å [1 more O at 3.61 Å]. Si1, Si2 and Si3 have 4 O at 1.61 to 1.69 Å [SiO₄ tetrahedron, angles 103 to 118°]. O1, O5 and O6 have 1 Si at 1.61 to 1.62 Å and 5 K at 2.56 to 3.18 Å. O2 has 1 Si at 1.62 Å and 5 K at 2.71 to 2.76 Å. O3 has 2 Si at 1.69 Å (132° apart) and 4 K (2 at 2.84 to 2.89 and 2 at 3.47 to 3.48 Å). O4 has 1 Si at 1.61 Å and 5 K (4 at 2.71 to 2.89 and 1 at 3.34 Å). O7 and O9 have 2 Si at 1.69 Å (130 to 132° apart) and 2 K at 2.62 to 2.79 Å. O8 has 1 Si at 1.61 Å and 4 K at 2.56 to 3.16 Å. The shortest Si–Si distance is 3.06 Å and K–Si 3.23 Å.", "Formation energy: −2.471 eV per atom, from bcc K (space group Im-3m), Si (space group Fd-3m) and O₂ molecules.", "Magnetism: no moments survive from a start with parallel spins.", "Band gap (optB86b-vdW): 3.95 eV, indirect, from the zone-boundary point k = (0, 0.5, 0.5) to Γ. The least direct gap is 3.96 eV, at Γ. Here k is in the reciprocal axes of the conventional cell."]}, "run_times": {"this_calculation": ["The learned potential PET-MAD, first guess at the structure, which DFT may not use (72 atoms): 20 s on 4 vCPUs (AMD EPYC).", "VASP, optB86b-vdW single point, 2 runs (72 atoms): 7.9 min (4 k-points, spin-polarised, light settings) and 16 min (20 k-points) on 32 vCPUs (AMD EPYC).", "The learned potential PET-OMat, finite-difference Hessian to precondition DFT's relaxation (72 atoms): 24 s on 4 vCPUs (Intel Xeon).", "VASP, optB86b-vdW relaxation (72 atoms, 4 k-points, 5 steps): 28 min on 32 vCPUs (AMD EPYC).", "VASP, optB86b-vdW single point with band energies (72 atoms, 8 k-points, bands at 57 k-points): 53 min on 32 vCPUs (AMD EPYC).", "Together these used 56 vCPU-hours."]}}